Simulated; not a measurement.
{"formula": "Zr2TaCu6", "space_group": "P6/mmm", "property": "optical response and colour of a metal", "method": {"name": "r²SCAN", "program": "dft", "known_error": "In our tests on 21 metals, its reflectance near 633 nm missed the measured one by 4 percentage points in the median, but by 19 to 28 in copper, TiN and AuAl₂, and in an earlier test by 38 in VN."}, "notes": ["The spectrum is that of independent particles, without local fields or spin–orbit coupling. The free electrons' damping isn't calculated, but taken as 0.1 eV. The transitions between bands are smeared by 0.1 eV, and their lifetimes, which would smooth peaks and dips, are left out.", "A reflectance is a flat surface's at normal incidence, and the colour is that of its mirror reflection in daylight. They and ε are means over polarisations. The film is free-standing and has that mean ε, and the sunlight is AM1.5G. The sphere is far smaller than the wavelength, and a value for a range is a mean over photon energy.", "r²SCAN puts the filled d bands of Cu too high, so any transitions from them begin too low, in a true metal by some tenths of an eV.", "The lowest plasmon is taken as the first energy at which ε₁ rises through zero with an ε₂ under 2, or under 5 if that zero is sharp. The strongest peak of energy loss can lie far higher. Over 8 eV ε₁ often grazes zero, so the plasmon can be many eV wide, and another zero could have counted. Its energy hasn't been tested against measurement."], "values": {"unscreened_plasma_energy_of_free_electrons_eV": 4.71, "least_unscreened_plasma_energy_over_polarisations_eV": 3.9, "polarisation_of_plasmon_and_onset": "along c", "lowest_plasmon_eV": 15.18, "interband_onset_eV": null, "reflectance_percent": {"450 nm": 60, "550 nm": 63, "633 nm": 62, "650 nm": 61}, "permittivity_at_633_nm": {"ε1": -1.2, "ε2": 40}, "interband_ε2": {"0.5 eV": 41, "0.75 eV": 31, "1 eV": 26, "1.25 eV": 26, "1.5 eV": 40, "2 eV": 40, "3 eV": 14, "5 eV": 5.9}, "plasmonic_quality_−ε1/ε2_at_633_nm": 0.03, "colour_CIELAB": {"L*": 84, "a*": -1, "b*": 2, "C*": 3}, "sunlight_absorbed_by_an_opaque_piece_percent": 39, "daylight_through_a_10_nm_film_percent": 13, "width_of_hyperbolic_range_eV": 0.0, "absorption_of_a_small_sphere_in_water_um2_per_um3": {"400 to 700 nm": 12, "700 to 1350 nm": 4.1}, "mean_interband_ε2_from_800_to_2500_nm": 31}, "structure": {"cell": {"a": 7.431, "c": 2.708}, "sites": [["Zr", "2c", "1/3", "2/3", 0], ["Ta", "1a", 0, 0, 0], ["Cu", "6k", 0.3292, 0, 0.5]], "relaxed_in": "r²SCAN", "starting_structure": "a calculated one from the Alexandria database"}, "ground_state": {"method": "r²SCAN", "program": "dft", "energy_above_hull_meV_per_atom": 74, "magnetic_order": "none"}, "notes_on_the_results": {"notes": ["The free electrons' plasma energy is 4.71 eV (3.9 across c and 6.0 along c). The plasmon is given for light polarised along c, where the crystal conducts best. That polarisation's ε₁ first rises through zero at 0.95 eV, but with an ε₂ of 31 that is too damped to count as a plasmon. The lowest zero that is sharp, or has little loss, is the plasmon at 15.18 eV.", "Up to 8 eV, the mean ε₂ of the transitions between bands has a local peak of 44 at 1.6 eV. For light polarised along c, the ε₂ of the transitions between bands is already over 1 at 0.3 eV, the lowest energy that is looked at, so no onset is given. A clear window, in which it stays under 1 just above the plasmon, is looked for only where the plasmon lies under 5 eV.", "At 633 nm, by axis, ε is 2.0 + 27i across c and −7.6 + 65i along c. Depending on the polarisation, it reflects 57% across c and 72% along c, a contrast of 15 points.", "Between 0.5 and 5 eV, a small sphere of it in water absorbs with its most prominent peak at 4.96 eV, where its cross-section for each volume is 79 μm² per μm³ and ε is −1.1 + 5.6i for the polarisation that absorbs most. The sphere's plasmon needs ε₁ near −3.5 and a small ε₂.", "From 5.18 eV to 6.63 eV, ε₁ is negative for one polarisation and positive for another, and that is the widest of several such stretches. But to count as hyperbolic it has to be larger in size than ε₂ in both, and no such range is 0.05 eV wide. Within that stretch it comes nearest at 5.72 eV, where ε is 0.98 + 6.0i across c and −2.8 + 8.2i along c."]}, "run_times": {"this_property": ["r²SCAN single point with independent-particle optics (9 atoms, 576 k-points, 134 bands, k·p interpolation between the k-points): 2.4 min on 4 vCPUs (Intel Xeon)."]}}